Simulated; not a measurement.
{"film": "amorphous In–Ga–Zn oxide (In:Ga:Zn = 2:3:1)", "defect": "an added water molecule", "series": "Water molecules in amorphous In–Ga–Zn oxide (In:Ga:Zn = 2:3:1), from site to site", "method": "Plane-wave PAW DFT in our DFT code, at the one k-point (¼, ¼, ¼) and at the film's own fixed lattice. r²SCAN found the structures, with the middle of a smooth cutoff at 330 eV in the searches and then at 540 eV. HSE06, DD-PBE0 and HISS are single points at those structures, at 510 eV. DD-PBE0 has 1/ε∞ = 0.282 of exact exchange, by the film's calculated ε∞, and HISS is a double range-separated hybrid. An even number of electrons was relaxed without spin, and then tested for a lower magnetic state in r²SCAN, but not in the hybrids. \"HSE06, relaxed\" is no single point, but has each structure converged again in HSE06. At each charge DFT relaxed starting structures about the site. Where a first round of those gave a form of the wanted sort, with an even number of electrons, a learned potential proposed more. The lowest form of that sort was taken, which needn't be the lowest in the cell. Where hops were searched, it then settled, step by step, into any lower minimum that it reaches with its charge kept, either over less than 0.2 eV or, if that minimum is no hop away, by a way no higher than its lowest hop. The film wasn't annealed about it. Only the neutral molecule was searched, whole or split into two hydroxyls. For those, each H in turn was also tried on every O within 6 Å of the chosen one, so they needn't be neighbours. The first starts lay within about 3.5 Å of the chosen O, and were followed wherever they relaxed to. No dispersion correction was added, which would lower a molecule's energy in the film. Its turning and rattling are treated as harmonic vibrations, which is crude in a wide void. A formation energy counts from the free molecule at rest. The edges are from a 2×2×2 mesh through Γ. Electrons that spread over more than a quarter of the atoms are the band's, and give no value. Atoms' charges and spins, lengths and harmonic wavenumbers are r²SCAN's, the last with all but the defect's own atoms held. A free energy adds the ideal gases, those atoms' modes and an O₂'s spin states, less the chosen O's three modes for each O of the film that those atoms include or replace, and no other change in the film's vibrations or edges. To see whether the glass itself had relaxed, each of r²SCAN's forms was undone and relaxed, which can miss a gain. A form one hop away wasn't, and may include one. It's the end of a hop that was recorded, and others may end lower. In, Ga and Zn count as bonded to O, F or N within 2.65, 2.35 and 2.5 Å, and to Cl within 0.35 more. Two anions are bonded within 2.1 Å, or 2.3 with Cl. A metal's count of O leaves out an added O₂. Its bond to O is broken or made if it passes that length by 0.15 Å on both sides. Coordinates are in Å from the middle of the defect's anions, or from the O that has most of a lone hole, as are a form's distances to the chosen site and to other forms. The film's change leaves out any atom that is added or taken out, with its bonds.", "film's_making": "The film is modelled by 8 cubic, periodic and stoichiometric cells of 174 atoms, with no surface and no hydrogen of their own. A learned potential cooled each from a melt, at 10 K/ps from 1,900 to 700 K, at no pressure. r²SCAN relaxed the cells to zero pressure, though a cube keeps a shear stress of about 1 GPa, and aged them: it put a vacancy (neutral, and +2) or a proton at each O, or a hydride beside each metal atom, relaxed, undid that and relaxed again, and kept any form that was over 0.04 eV lower with no O–O or metal–metal bond. A wider search can still find lower ones. A sputtered or ALD film isn't made so, and its structure may differ.", "known_errors": "At 30 sites of ten such defects in three compositions, r²SCAN's search was repeated with up to twice the starts and other random shakes. Of their 55 forms, 51 kept their energy within 0.05 eV. The other four differed by 0.3 to 0.5 eV (20 to 35% of r²SCAN's mean gap), two each way, so a search can miss a lower form. In cells four times as large, relaxed again in r²SCAN at the lower cutoff and with no new search, 55 formation energies moved by 0.13 eV, and 39 levels by 0.12 (root mean squares; both about 9% of that gap). Those of charged added O, of two holes and of two trapped electrons moved by up to 0.5. At the same structures, 16 r²SCAN levels differed in VASP by 0.04 eV, and 47 formation energies by 0.08 (root mean squares; 3 and 6% of that gap).", "lab_check": "No energy or level of this defect in an amorphous film was compared with a measurement, so those and their trends with composition are unchecked. In crystals, the enthalpies of making Zn(OH)₂, GaOOH and In(OH)₃ from their metals' oxides and water vapour were compared with measured ones, at 298 K and with r²SCAN's harmonic modes. HSE06's were 20% off (0.14 eV for each H₂O; a root mean square), within our bar of 0.2 eV, DD-PBE0's 19%, HISS's 18% and r²SCAN's 6%. HSE06's changes between metals were off by 97% of the measured changes (0.2 eV), which misses our bar of 50%, mostly as it binds GaOOH's water too weakly. The other hybrids' were about as far off, and r²SCAN's by 25%.", "cell": {"atoms": "In24 Ga36 Zn12 O102", "side_Å": 12.98, "film's_density_g/cm³": 5.81}, "site": "cell 7, site 109, an O that was chosen beside its cell's widest void", "cell's_gap_eV": {"r²SCAN": 1.61, "HSE06": 2.69, "DD-PBE0": 3.7, "HISS": 3.66, "HSE06, relaxed": 2.75}, "charges": [{"charge": "0", "starting_structures": "176", "it_is": "two hydroxyls", "its_anions": [{"atom": "O", "its_metals_(and_how_many_O_each_has)": "Ga at 1.85 Å (4 O), Ga at 2.09 Å (5 O)", "Bader_charge_e": -1.31}, {"atom": "O", "its_metals_(and_how_many_O_each_has)": "Ga at 1.91 Å (5 O), Zn at 2.09 Å (5 O)", "Bader_charge_e": -1.25}], "hydrogen": [{"nearest_O_Å": 0.967, "next_O_Å": 2.07, "between_those_O_Å": 2.66, "nearest_O's_metals": "Ga at 1.91 Å (5 O), Zn at 2.09 Å (5 O)", "other_H_Å": 7.055, "Bader_charge_e": 0.57}, {"nearest_O_Å": 0.998, "next_O_Å": 1.62, "between_those_O_Å": 2.58, "nearest_O's_metals": "Ga at 1.85 Å (4 O), Ga at 2.09 Å (5 O)", "other_H_Å": 7.055, "Bader_charge_e": 0.62}], "from_the_chosen_site_Å": 2.42, "film's_change": {"furthest_move": "O by 0.54 Å", "move_over_0.5_Å": "1 O", "bonds_broken": "2 Zn–O", "bonds_made": "1 Ga–O and 1 Zn–O"}, "atoms_within_3.5_Å_xyz": "O 0.25 -0.06 0.79; Zn 0.13 1.60 -0.56; Ga -1.55 -0.54 0.91; In 0.97 -1.91 -0.01; O -0.38 0.36 -2.29; O -1.09 -2.08 -0.45; O -2.76 0.24 -0.21; Zn 1.17 0.40 2.50; O 0.03 2.86 0.95; O -1.74 0.88 2.42; O 1.74 -0.88 -2.42; O 1.97 1.96 -1.47; O 2.84 0.85 1.17; O -1.54 2.56 -1.39; Ga 1.35 0.89 -3.03; O 3.01 -1.66 0.01; In -1.77 -1.77 -2.37; H -1.22 0.51 3.19", "its_own_atoms'_wavenumbers_cm⁻¹": [3696, 3026, 1251, 1027, 882, 660, 564, 540, 344, 321, 278, 230], "formation_energy_eV": {"r²SCAN": -0.91, "HSE06": -0.55, "DD-PBE0": -0.6, "HISS": -0.69, "HSE06, relaxed": -0.54}, "to_add_for_a_free_energy_eV": {"against": "0.01 bar of H₂O", "100 °C": 0.87}, "lowest_form_of_the_other_sort": {"it_is": "a whole molecule", "its_anions": [{"atom": "O", "its_metals_(and_how_many_O_each_has)": "Ga at 2.01 Å (5 O), Zn at 2.36 Å (6 O)", "Bader_charge_e": -1.26}], "hydrogen": [{"nearest_O_Å": 1.035, "next_O_Å": 1.48, "between_those_O_Å": 2.51, "nearest_O's_metals": "Ga at 2.01 Å (5 O), Zn at 2.36 Å (6 O)", "other_H_Å": 1.615, "Bader_charge_e": 0.64}, {"nearest_O_Å": 0.982, "next_O_Å": 1.84, "between_those_O_Å": 2.46, "nearest_O's_metals": "Ga at 2.01 Å (5 O), Zn at 2.36 Å (6 O)", "other_H_Å": 1.615, "Bader_charge_e": 0.62}], "from_the_chosen_site_Å": 2.18, "film's_change": {"furthest_move": "O by 0.50 Å"}, "atoms_within_3.5_Å_xyz": "O 0.00 0.00 0.00; H 0.84 0.19 -0.47; H -0.76 0.11 -0.69; Ga 0.19 1.73 1.02; Zn 0.13 -2.32 0.45; O 1.82 1.65 0.07; O -1.79 0.14 -1.75; O -1.30 1.06 2.00; O -0.18 -2.22 -1.55; O 2.03 -1.89 0.85; O -1.95 -2.35 0.22; O 0.94 0.35 -2.93; Ga -2.09 -1.78 -1.58; Ga 1.04 -1.50 -2.69; O -0.38 3.26 0.16; Ga -0.89 0.83 -3.22", "its_own_atoms'_wavenumbers_cm⁻¹": [3452, 2418, 1618, 1180, 888, 723, 447, 283, 238], "formation_energy_eV": {"r²SCAN": -0.27, "HSE06": 0.04, "DD-PBE0": 0.0, "HISS": -0.06}, "to_add_for_a_free_energy_eV": {"against": "0.01 bar of H₂O", "100 °C": 0.86}}}], "two_hydroxyls_over_the_whole_molecule_eV": {"r²SCAN": -0.64, "HSE06": -0.59, "DD-PBE0": -0.6, "HISS": -0.63}, "notes": ["In the form of the other sort, relaxing in HSE06 led to another structure, with a move of 0.5 Å, so that has no value.", "HSE06's relaxation of the perfect film moved an atom by 0.5 Å, so its formation energies may include a change of the film's own."], "note_on_the_runs": "A run of rough relaxations has up to four, with the time of all and the steps of the longest.", "run_times": ["rough r²SCAN relaxations of a search, in our DFT code, 47 runs (174 to 177 atoms): 127 to 2,389 s each on 4 vCPUs (AMD EPYC, Intel Xeon).", "relaxations with a learned potential, and not DFT (177 atoms): 6 s on one shared H100.", "r²SCAN relaxation and single point, in our DFT code, 2 runs (177 atoms): 274 to 702 s each on 8 vCPUs (AMD EPYC, Intel Xeon).", "single points in HSE06, DD-PBE0, HISS, with the search for lower states, in our DFT code, 2 runs (177 atoms): 40 to 43 s each on one H100.", "HSE06 relaxation and single point, in our DFT code, 2 runs (177 atoms): 23 to 25 s each on one H100.", "r²SCAN force constants by finite differences, in our DFT code, 3 runs (174 to 177 atoms): 338 to 1,620 s each on 8 vCPUs (AMD EPYC, Intel Xeon).", "the molecule H₂O in each method, with its modes, in our DFT code (3 atoms): 160 s on 8 vCPUs (AMD EPYC).", "rough r²SCAN relaxations of a search, in our DFT code (174 atoms): 10 s on one H200.", "r²SCAN relaxation and single point, in our DFT code (174 atoms): 14 s on one H200.", "single points in HSE06, DD-PBE0, HISS, with the search for lower states, in our DFT code (174 atoms): 54 s on one H200.", "HSE06 relaxation and single point, in our DFT code (174 atoms): 26 s on one H200.", "single points in r²SCAN, HSE06, DD-PBE0, HISS, with the search for lower states, in our DFT code (174 atoms): 125 s on one H200.", "single points in HSE06, with the search for lower states, in our DFT code (174 atoms): 35 s on one H200."]}